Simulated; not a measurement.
{"formula": "YScS2", "space_group": "R-3m", "property": "optical response and colour of a metal", "method": {"name": "r²SCAN", "program": "dft", "known_error": "In our tests on 21 metals, its reflectance near 633 nm missed the measured one by 4 percentage points in the median, but by 19 to 28 in copper, TiN and AuAl₂, and in an earlier test by 38 in VN."}, "notes": ["The spectrum is that of independent particles, without local fields or spin–orbit coupling. The free electrons' damping isn't calculated, but taken as 0.1 eV. The transitions between bands are smeared by 0.1 eV, and their lifetimes, which would smooth peaks and dips, are left out.", "A reflectance is a flat surface's at normal incidence, and the colour is that of its mirror reflection in daylight. They and ε are means over polarisations. The film is free-standing and has that mean ε, and the sunlight is AM1.5G. The sphere is far smaller than the wavelength, and a value for a range is a mean over photon energy.", "The lowest plasmon is taken as the first energy at which ε₁ rises through zero with an ε₂ under 2, or under 5 if that zero is sharp. The strongest peak of energy loss can lie far higher."], "values": {"unscreened_plasma_energy_of_free_electrons_eV": 6.28, "least_unscreened_plasma_energy_over_polarisations_eV": 6.21, "polarisation_of_plasmon_and_onset": "none, as they are those of the mean ε", "lowest_plasmon_eV": 2.98, "interband_onset_eV": null, "width_of_clear_window_above_plasmon_eV": 0.0, "reflectance_percent": {"450 nm": 34, "550 nm": 70, "633 nm": 82, "650 nm": 83}, "permittivity_at_633_nm": {"ε1": -6.7, "ε2": 2.1}, "interband_ε2": {"0.5 eV": 16, "0.75 eV": 4.8, "1 eV": 2.7, "1.25 eV": 2.0, "1.5 eV": 1.8, "2 eV": 1.5, "3 eV": 1.1, "5 eV": 4.0}, "plasmonic_quality_−ε1/ε2_at_633_nm": 3.2, "colour_CIELAB": {"L*": 87, "a*": -2, "b*": 35, "C*": 35}, "sunlight_absorbed_by_an_opaque_piece_percent": 24, "daylight_through_a_10_nm_film_percent": 77, "width_of_hyperbolic_range_eV": 0.0, "absorption_of_a_small_sphere_in_water_um2_per_um3": {"400 to 700 nm": 63, "700 to 1350 nm": 3.0}, "mean_interband_ε2_from_800_to_2500_nm": 4.0}, "structure": {"cell": {"a": 3.796, "c": 18.624}, "sites": [["Y", "3a", 0, 0, 0], ["Sc", "3b", 0, 0, 0.5], ["S", "6c", 0, 0, 0.2446]], "relaxed_in": "r²SCAN", "starting_structure": "a calculated one from the Materials Project"}, "ground_state": {"method": "r²SCAN", "program": "dft", "energy_above_hull_meV_per_atom": 21, "magnetic_order": "none"}, "notes_on_the_results": {"notes": ["The free electrons' plasma energy is 6.28 eV (6.2 across c and 6.4 along c). With the transitions between bands, the lowest plasmon lies at 2.98 eV, where the mean ε₁ rises through zero and ε₂, with the free electrons' part, is 1.3. By axis, the lowest plasmons are: 2.97 eV across c and 2.99 eV along c.", "Up to 8 eV, the mean ε₂ of the transitions between bands has a local peak of 7.6 at 6.0 eV. It is already over 1 at 0.3 eV, the lowest energy that is looked at, so no onset is given. But it falls under 1 higher up. Counting only energies below 5 eV, it stays there longest from 3.11 eV, and that stretch ends at 4.04 eV. It is over 1 at the plasmon, so no clear window, in which it would stay under 1, opens there.", "At 633 nm, depending on the polarisation, it reflects 81% across c and 83% along c, a contrast of 2 points.", "Between 0.5 and 5 eV, a small sphere of it in water absorbs with its most prominent peak at 2.31 eV, where its cross-section for each volume is 140 μm² per μm³ and ε is −3.5 + 1.7i for the polarisation that absorbs most. The sphere's plasmon needs ε₁ near −3.5 and a small ε₂."]}, "run_times": {"this_property": ["r²SCAN single point with independent-particle optics (4 atoms, 864 k-points, 53 bands, k·p interpolation between the k-points): 30 s on 4 vCPUs (AMD EPYC)."]}}